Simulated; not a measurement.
{"title": "A matched pair for the selective deposition of Mo: Mo(cht)(CO)₃, with EtOH as the inhibitor, on Mo(110) and on SiO₂", "precursor": "Mo(cht)(CO)₃ [tricarbonyl(cycloheptatriene)molybdenum]", "inhibitor": "EtOH [ethanol]", "co-reactant": "H₂ [hydrogen]", "series": ["Selective deposition: each precursor, after EtOH [ethanol], on two surfaces. The first is bare Mo(110), and the second is amorphous SiO₂ with 4.1 OH per nm²", "Selective deposition: Mo(cht)(CO)₃ [tricarbonyl(cycloheptatriene)molybdenum], after each inhibitor, on two surfaces. The first is bare Mo(110), and the second is amorphous SiO₂ with 4.1 OH per nm²"], "method": "Plane-wave PAW DFT, on periodic slabs. Learned potentials quenched any glass and proposed the poses and paths, and r²SCAN+rVV10 refined the lowest, so it gives the structures, bond lengths and charges. The other functionals' energies are single points on those structures, with hybrids only where the slab has a gap. A lower pose or path may exist, and only a few sorts of first reaction were searched. On a layer those were up to three sorts at what is left of the surface, and one attack on the inhibitor.", "known_errors": "Such calculations failed our test of whether they predict a measured selectivity. A kinetic rule, which we fixed beforehand, turned their energies into a call of growth on one surface, on the other, or with no selectivity. It was right for 22 of 50 published cases (44%), where always saying “no selectivity” is right for 25. Of the 25 selective cases it got 6 and had 3 backwards, and it called 9 of the other 25 selective. Where all the functionals agreed it was right for 19 of 38. On 24 further cases it got 11, as does that same guess. This tests the slabs, the energies and that rule together, and says nothing of any one energy's accuracy. The simpler comparisons of rates that are given here weren't tested themselves, and neither they nor the methods' agreement should be read as a forecast of whether or where a film grows. Each surface is one small, ideal patch, which is taken to stay as it is. A rate is that of the most reactive site that was found, however scarce, so a face with few such sites can seem as reactive as one with many. Steps, grain boundaries, dirt, later reactions, the precursor's decomposition in the gas and the growth of nuclei are left out, so a ratio of first steps' rates isn't a film's selectivity. This method's transition states missed our check against measurements: r²SCAN+rVV10 put 18 of 19, mostly of small molecules on silicon and metals, lower against the gas than experiments do, and was off by 0.38 eV on average (76% of their mean size, or 3.7 decades in a rate at 250 °C), and rev-vdW-DF2 by 0.30 eV (59%). A second check judged r²SCAN+rVV10's mean errors by pass marks that we fixed beforehand. Its measurements are mostly of small molecules, and its desorptions mostly of weakly bound ones, near 200 K. The 55 free-energy barriers to desorption from metals were 22% off, mostly too high, which passes, but is no better than guessing one value for all (rev-vdW-DF2 was 30% off, mostly too low, and misses). Without Au and Ag r²SCAN+rVV10's error is 32%, which would miss. The 31 on bare oxides and graphite were 18% off, which passes (rev-vdW-DF2 was 29% off, and misses). The 20 prefactors of desorption were 1.5 decades off, mostly too high, which only just passes, but is no better than guessing one value for all. The 16 free-energy barriers to a first reaction on metals were 26% off, mostly too low, which misses (rev-vdW-DF2 was 26% off, mostly too low, and misses). The 14 free-energy barriers to a layer's decomposition on metals were 51% off, mostly too high, which misses, and is no better than guessing one value for all (rev-vdW-DF2 was 50% off, and misses). The worst was four times too high, in a perfect layer that left its fragments no free site, and 3 more layers gave no value. The 10 chances that a precursor reacts at a collision were 4.2 decades off, too high in 8, which misses, and is no better than guessing one value for all (rev-vdW-DF2 was 4.0 decades off, too high in 8, and misses). About half of those references are our estimates from the dose that saturates a face, whereas the calculation is for its best site. The 12 chances that H₂ or CH₄ reacts at a collision with a metal were 1.6 decades off, too high in 12, which passes (rev-vdW-DF2 was 1.0 decades off, too high in 10, and passes). The 43 full layers' densities were 27% off, which misses. On metals the outcome was right for 42 of 43 molecules that react on heating, and 18 of 27 that leave whole, which misses. Another 5 of its slowest cases hadn't ended. No rate was checked for a precursor of Mo, Ru or Hf, on a native oxide, or for any precursor on a layer. The SiO₂ slab isn't in its lowest form. The values here count from the slab as it was prepared, unless they say otherwise.", "definitions": "Energies are electronic ones, in eV, with no zero-point term. A binding energy, a top and a reaction energy count from the surface and the molecule apart, and are negative where they lie lower. A reaction's top is its highest saddle, or what stands in for one, and its products may lie higher still. Its barrier is that top above the whole molecule's bound state, as it's given. No barrier was searched between that state and the gas or a path's start, so the desorption barrier is taken as the binding's size. A reaction's values are those of the site where its path was followed, and its product may lie lower at another. A table of the fastest reaction's rates takes each method's own fastest at each temperature. But on a layer each reaction's way in from the gas was followed too, and gives the top where it's the harder step. A layer's loss counts from the intact layer, with any co-reactant apart. It's that of one of the better-held molecules, so a weaker one may go sooner, and the last ones later. A method that has no value for it is given r²SCAN+rVV10's in the fates. Those and the uptakes are a freshly dosed layer's, before any co-reactant. A star marks what is bound to the surface, and ·H a molecule or ligand that has taken up a hydrogen.", "rates": {"about": "Rates are by transition-state theory, from each named method's energies on r²SCAN+rVV10's structures, with a value for each temperature. The spread is the range of the methods' logarithms. rev-vdW-DF2 and optB88-vdW are close kin, so their agreement shows little. Gases are ideal, with their translation, rigid rotation, symmetry number and spin. Calculated vibrations are r²SCAN+rVV10's harmonic ones, of the whole molecule and of the surface's light atoms that it engages. A small imaginary one counts as real, and any under 50 cm⁻¹ is raised to that. Estimated vibrations come from a rule of ours, which turns a gas's rigid motions into soft vibrations and is fitted to calculated ones, so their prefactors are only typical ones. On 919 calculated states, most of them outside that fit, it misses the free energy's thermal part by 12% on average (about 13-fold in a rate at 280 °C), and by far more with bulky ligands, so it's shifted to match a like calculated state where there is one. For a bulky precursor that is bonded or reacting on an insulator's layer, that shift instead comes from fits of ours to how tightly its structure is held, made on about 4,000 calculated states. With each face left out in turn, they miss those states' thermal part by 5% on average (about threefold in a rate at 250 °C). They're less sure in the most crowded states, and at a top that is no saddle. On a conductor's layer the same fits are used, and are less sure, since they were made on insulators. They're corrected there by half of their mean miss on the clean face, for that precursor or else for others. Every site is taken to cover 0.2 nm², to match the calculated one, to ignore its neighbours and to trap each molecule that strikes it while it's empty. Desorption follows from that by detailed balance. “At once” marks a constant over kT/h, about 10¹³ s⁻¹, where this theory fails and no spread is given. A reaction's rate is how fast an unreacted site is converted for good, if that were its only reaction. A product can fall back until its by-product leaves, or until a further step uses it up, which is assumed to take a second. Only the time that a site spends unreacted is counted, so a rate can exceed that step's. A layer's group that leaves as a molecule counts as lost only once it's in the gas. An H atom that splits off an arriving molecule on a metal is assumed not to return. The rate includes the wait for a molecule, so it can't exceed the collisions, and methods that all reach that limit may still differ on the barrier. Tunnelling, other conformers and a weakly bound molecule's free gliding are left out, so the spread isn't the whole error. These are single steps on an ideal face, and not rates of growth.", "celsius": [150, 250, 350], "pressures_Pa": {"precursor": 10, "inhibitor": 100, "co-reactant": 100}}, "surfaces": {"Mo(110)": {"is": "bare Mo(110)", "work_function_eV": {"r²SCAN+rVV10": 4.74}}, "SiO₂": {"is": "amorphous SiO₂ with 4.1 OH per nm²", "note": "This is one patch of 1.5 nm² of one glass, whose sites differ from each other and from other patches'. It has strained small rings, and hollows about 5 Å deep.", "slab's_band_edges_from_the_vacuum_eV": {"r²SCAN+rVV10": {"highest_filled": -8.15, "lowest_empty": -1.93}, "HSE06-D3(BJ)": {"highest_filled": -9.09, "lowest_empty": -1.75}}}}, "precursor_on_the_clean_surfaces": {"Mo(110)": {"cell": "1.12 nm², 64 atoms before the gas, 3×3 k-points and 540 eV", "doubts": ["Some of these results are doubtful; see the notes after them."], "whole_molecule": {"held_by": "4 bonds between its Mo and the face's Mo, 10 bonds between its C and the face's Mo and 4 bonds between its O and the face's Mo", "shortest_distances_Å": {"its Mo to the face's Mo": 2.72, "its C to the face's Mo": 2.2, "its O to the face's Mo": 2.12}, "its_most_stretched_bond": "Mo–C, by 48%", "bader_charge_of_the_bound_molecule_e": -2.9, "binding_energy_eV": {"r²SCAN+rVV10": -5.95, "rev-vdW-DF2": -5.33, "optB88-vdW": -4.95, "spread": "1.00 eV (17%)"}, "vibrations": "calculated", "desorption": {"log10_prefactor_per_second_at_250_C": 20.7, "log10_rate_constant_per_second": {"r²SCAN+rVV10": [-52.1, -38.1, -28.7], "rev-vdW-DF2": [-44.7, -32.1, -23.7], "optB88-vdW": [-40.2, -28.5, -20.6], "spread": [11.9, 9.6, 8.1]}}}, "fastest_reaction_by_r²SCAN+rVV10_at_250_C": {"equation": "Mo(cht)(CO)₃ → Mo(cht)(CO)₂* + CO*", "doubts": ["Some of these results are doubtful; see the notes after them."], "sort": "scission of its Mo–CO bond", "lengths_at_its_top_Å": {"Mo–C, parting": 2.58}, "bader_charge_of_the_gas's_atoms_at_its_end_e": -3.26, "reaction_energy_eV": {"r²SCAN+rVV10": -6.26, "rev-vdW-DF2": -5.57, "optB88-vdW": -5.29, "spread": "0.97 eV (15%)"}, "vibrations": "calculated", "log10_prefactor_per_second_at_250_C": 12.4, "notes_on_the_results": {"doubts": ["By r²SCAN+rVV10 at 250 °C its product mostly falls back, so its rate rests on the assumed further step, and would be higher if that is quicker, as when its parts move apart on the metal or one of them desorbs.", "One of its bonds parts where no saddle was located, so its saddle is that of another stage.", "Its reaction energy is that of a lower form of the product, to which no way was calculated."]}}, "notes_on_the_results": {"doubts": ["The bound molecule has a bond far longer than in the gas (Mo–C, by 48%), so it's only loosely called whole. Its binding, and the barriers that count from it, are those of a molecule that has already opened or partly come apart."]}}, "SiO₂": {"cell": "1.45 nm², 101 atoms before the gas, 1×1 k-points and 540 eV", "doubts": ["The loss of its triene wasn't among the sorts that were searched, and might be faster than any that is given."], "whole_molecule": {"held_by": "2 hydrogen bonds between its O and the face's H", "shortest_distances_Å": {"its O to the face's H": 1.8}, "its_most_stretched_bond": "Mo–C, by 3%", "bader_charge_of_the_bound_molecule_e": 0.03, "binding_energy_eV": {"r²SCAN+rVV10": -1.15, "rev-vdW-DF2": -1.04, "optB88-vdW": -1.39, "HSE06-D3(BJ)": -1.27, "ωB97M-V": -1.16, "spread": "0.35 eV (30%)"}, "vibrations": "calculated", "desorption": {"log10_prefactor_per_second_at_250_C": 19.2, "log10_rate_constant_per_second": {"r²SCAN+rVV10": [6.8, 9.2, 10.8], "rev-vdW-DF2": [8.1, 10.3, 11.7], "optB88-vdW": [4.0, 6.9, 8.8], "HSE06-D3(BJ)": [5.3, 8.0, 9.8], "ωB97M-V": [6.7, 9.1, 10.7], "spread": [4.1, 3.4, 2.9]}}}, "fastest_reaction_by_r²SCAN+rVV10_at_250_C": {"equation": "O–H* + Mo(cht)(CO)₃ → O–Mo(CO)₃(cht·H)*", "doubts": ["Some of these results are doubtful; see the notes after them."], "sort": "addition of the face's O–H to its cht ligand and its Mo", "lengths_at_its_top_Å": {"O–H, parting": 1.39, "H–C, forming": 1.4, "Mo–O, forming": 3.32}, "bader_charge_of_the_gas's_atoms_at_its_end_e": 0.75, "reaction_energy_eV": {"r²SCAN+rVV10": -1.12, "rev-vdW-DF2": -1.01, "optB88-vdW": -1.33, "HSE06-D3(BJ)": -1.15, "ωB97M-V": -1.28, "spread": "0.32 eV (29%)"}, "vibrations": "calculated", "log10_prefactor_per_second_at_250_C": 13.8, "notes_on_the_results": {"doubts": ["By r²SCAN+rVV10 at 250 °C its product mostly falls back, so its rate rests on the assumed further step, and would be higher if that is quicker.", "A path with a saddle 0.14 eV lower was passed over, for its poorer product or its other stages."]}}, "other_reactions": [{"equation": "Mo(cht)(CO)₃ → Mo(cht)(CO)₂* + CO", "r²SCAN+rVV10": {"reaction_energy_with_the_by_product_in_the_gas_eV": 0.73}}]}}, "inhibitor_on_the_clean_surfaces": {"Mo(110)": {"cell": "1.12 nm², 64 atoms before the gas, 3×3 k-points and 540 eV", "whole_molecule": {"held_by": "2 bonds between its O and the face's Mo", "shortest_distances_Å": {"its O to the face's Mo": 2.36}, "its_most_stretched_bond": "C–O, by 3%", "bader_charge_of_the_bound_molecule_e": -0.04, "binding_energy_eV": {"r²SCAN+rVV10": -1.08, "rev-vdW-DF2": -0.92, "optB88-vdW": -0.96, "spread": "0.16 eV (15%)"}, "vibrations": "calculated", "desorption": {"log10_prefactor_per_second_at_250_C": 16.7, "log10_rate_constant_per_second": {"r²SCAN+rVV10": [4.9, 7.1, 8.7], "rev-vdW-DF2": [6.8, 8.7, 10.0], "optB88-vdW": [6.4, 8.4, 9.7], "spread": [1.9, 1.6, 1.3]}}}, "fastest_reaction_by_r²SCAN+rVV10_at_250_C": {"equation": "EtOH → OEt* + H*, by O–H scission", "sort": "scission of its O–H bond", "lengths_at_its_top_Å": {"O–H, parting": 1.18}, "bader_charge_of_the_gas's_atoms_at_its_end_e": -1.13, "vibrations": "calculated", "log10_prefactor_per_second_at_250_C": 13.0}, "other_reactions": [{"equation": "EtOH → C₂H₅O* + H*, by C–H scission"}]}, "SiO₂": {"cell": "1.45 nm², 101 atoms before the gas, 1×1 k-points and 540 eV", "whole_molecule": {"held_by": "1 hydrogen bond between its O and the face's H and 1 hydrogen bond between its H and the face's O", "shortest_distances_Å": {"its O to the face's H": 1.59, "its H to the face's O": 1.91}, "bader_charge_of_the_bound_molecule_e": 0.04, "binding_energy_eV": {"r²SCAN+rVV10": -1.0, "rev-vdW-DF2": -0.98, "optB88-vdW": -1.11, "HSE06-D3(BJ)": -1.01, "ωB97M-V": -0.96, "spread": "0.15 eV (15%)"}, "vibrations": "calculated", "desorption": {"log10_prefactor_per_second_at_250_C": 17.0, "log10_rate_constant_per_second": {"r²SCAN+rVV10": [6.3, 8.3, 9.7], "rev-vdW-DF2": [6.5, 8.5, 9.9], "optB88-vdW": [5.0, 7.3, 8.8], "HSE06-D3(BJ)": [6.1, 8.2, 9.6], "ωB97M-V": [6.7, 8.7, 10.0], "spread": [1.7, 1.4, 1.2]}}}, "fastest_reaction_by_r²SCAN+rVV10_at_250_C": {"equation": "OH* + EtOH → OEt* + H₂O", "doubts": ["Some of these results are doubtful; see the notes after them."], "sort": "condensation of its O–H with the face's O–H group", "lengths_at_its_top_Å": {"O–H, parting": 1.16, "Si–O, forming": 1.79, "H–O, forming": 1.18}, "reaction_energy_with_the_by_product_in_the_gas_eV": {"r²SCAN+rVV10": -0.16, "rev-vdW-DF2": -0.16, "optB88-vdW": -0.21, "HSE06-D3(BJ)": -0.16, "ωB97M-V": -0.19, "spread": "0.05 eV (31%)"}, "desorption_barrier_of_the_by_product_eV": "The products lie under 0.1 eV higher apart than where the path ended, which may be a strained state.", "vibrations": "calculated", "log10_prefactor_per_second_at_250_C": 11.5, "notes_on_the_results": {"doubts": ["A stretch of its way has no located saddle, and a higher one may lie there.", "One of its bonds parts where no saddle was located, so its saddle is that of another stage."]}}, "other_reactions": [{"equation": "EtOH → OEt* + H*, by O–H scission, opening one of the face's Si–O bonds", "notes_on_the_results": {"doubts": ["At 250 °C its product mostly falls back.", "A path with a saddle 0.37 eV lower was passed over, for its poorer product or its other stages."]}}]}}, "inhibitor_layers": {"Mo(110)": {"form": "a layer of C₂H₅O from EtOH, held by O–Mo bonds (EtOH → C₂H₅O* + ½ H₂)", "molecules_in_the_cell": 9, "molecules_per_nm2": 5.9, "height_Å": 4.6, "bonds_to_the_face": {"O–Mo": {"for_each_molecule": 2.9, "mean_Å": 2.21}}, "share_of_the_face_hidden_from_above": 0.95, "widest_opening_from_above_Å": 1.1, "widest_opening_with_one_missing_Å": 2.2, "energy_of_adding_the_first_eV": {"r²SCAN+rVV10": -2.02, "rev-vdW-DF2": -1.87, "optB88-vdW": -1.95, "spread": "0.15 eV (7%)"}, "loss_by_heat": {"equation": "C₂H₅O* → C₂H₅* + O*", "doubts": ["Some of these results are doubtful; see the notes after them."], "reaction_energy_eV": {"r²SCAN+rVV10": -0.83, "rev-vdW-DF2": -0.69, "optB88-vdW": -0.66, "spread": "0.17 eV (20%)"}, "vibrations": "calculated and estimated", "log10_rate_of_crossing_its_top_per_molecule_per_second": {"r²SCAN+rVV10": [2.5, 4.6, 6.1], "rev-vdW-DF2": [3.3, 5.2, 6.6], "optB88-vdW": [3.4, 5.3, 6.6], "spread": [0.9, 0.7, 0.5]}, "notes_on_the_results": {"doubts": ["In C₂H₅O* → C₂H₅* + O* nothing was followed to the gas. Its products were reached by no joined path, and may still lie far above their lowest places. So the molecule may decompose nearly as fast as it crosses that top.", "Its reaction energy is that of a lower form of the product, to which no way was calculated.", "The layer is crowded, in that its weakest molecule gains 1.0 eV less than a lone one in r²SCAN+rVV10. Any one molecule's loss can relieve that, so a fast loss may only thin the layer."]}}}, "SiO₂": {"form": "a layer of C₂H₅O from EtOH, held by O–Si bonds, in place of some of the face's OH (EtOH + OH* → C₂H₅O* + H₂O)", "molecules_in_the_cell": 5, "molecules_per_nm2": 3.4, "height_Å": 2.1, "bonds_to_the_face": {"O–Si": {"for_each_molecule": 1.0, "mean_Å": 1.61}}, "hydrogen_bonds": {"the face's O–H to its O": {"for_each_molecule": 0.2, "mean_Å": 2.04}}, "share_of_the_face_hidden_from_above": 0.62, "widest_opening_from_above_Å": 4.2, "widest_opening_with_one_missing_Å": 4.8, "face's_protons_left_in_the_cell": {"O–H": 1}, "energy_of_adding_the_first_eV": {"r²SCAN+rVV10": -0.2, "rev-vdW-DF2": -0.21, "optB88-vdW": -0.29, "HSE06-D3(BJ)": -0.23, "ωB97M-V": -0.24, "spread": "0.09 eV (45%)"}, "loss_by_heat": {"equation": "C₂H₅O* + H* → EtOH", "doubts": ["Some of these results are doubtful; see the notes after them."], "reaction_energy_with_the_by_product_in_the_gas_eV": {"r²SCAN+rVV10": 2.22, "rev-vdW-DF2": 2.04, "optB88-vdW": 2.22, "HSE06-D3(BJ)": 2.13, "ωB97M-V": 2.23, "spread": "0.19 eV (9%)"}, "vibrations": "calculated", "log10_rate_per_molecule_per_second": {"r²SCAN+rVV10": [-8.2, -3.4, -0.4], "rev-vdW-DF2": [-6.0, -1.8, 0.8], "optB88-vdW": [-8.2, -3.4, -0.2], "HSE06-D3(BJ)": [-7.1, -2.7, 0.0], "ωB97M-V": [-8.3, -3.6, -0.7], "spread": [2.3, 1.8, 1.5]}, "notes_on_the_results": {"doubts": ["Another proposed path, which might be lower, came to nothing in DFT.", "The step C₂H₅O* + H* → EtOH uses up a cell's 1 remaining acidic H, so by itself it can take at most 1 of its 5 molecules, and only thins the layer."]}}, "loss_by_H₂": {"equation": "C₂H₅O* + H₂ → EtOH + H*", "doubts": ["Some of these results are doubtful; see the notes after them."], "reaction_energy_with_the_by_product_in_the_gas_eV": {"r²SCAN+rVV10": 1.33, "rev-vdW-DF2": 1.22, "optB88-vdW": 1.37, "HSE06-D3(BJ)": 1.21, "ωB97M-V": 1.31, "spread": "0.16 eV (12%)"}, "vibrations": "calculated", "log10_rate_per_molecule_per_second": {"r²SCAN+rVV10": [-22.4, -17.4, -14.0], "rev-vdW-DF2": [-21.8, -16.9, -13.6], "optB88-vdW": [-22.5, -17.4, -14.0], "HSE06-D3(BJ)": [-22.2, -17.2, -13.8], "ωB97M-V": [-23.6, -18.4, -14.8], "spread": [1.8, 1.5, 1.2]}, "notes_on_the_results": {"doubts": ["One of its bonds parts where no saddle was located, so its saddle is that of another stage."]}}, "notes_on_the_results": {"doubts": ["By r²SCAN+rVV10 this form wouldn't be taken up in 100 s at 100 Pa and then stay for a second, between 100 and 300 °C, so the layer may not form."]}}}, "precursor_on_a_full_layer": {"Mo(110)": {"note": "These take the layer as given, though r²SCAN+rVV10 doesn't show it to stay at 150 or 250 or 350 °C.", "cell": "1.54 nm², with 160 atoms in the slab and its layer, 2×2 k-points and a cutoff of 540 eV", "not_searched": ["The products of scission of its Mo–CO bond didn't keep their bonds as DFT relaxed them."], "whole_molecule": {"held_by": "no bond or hydrogen bond, going by distances", "shortest_distances_Å": {"its C to an inhibitor's H": 2.63}, "height_of_its_Mo_above_the_undisturbed_layer's_highest_heavy_atom_Å": 3.4, "bader_charge_of_the_bound_molecule_e": -0.22, "binding_energy_eV": {"r²SCAN+rVV10": -0.57, "rev-vdW-DF2": -0.51, "optB88-vdW": -0.75, "spread": "0.24 eV (42%)"}, "vibrations": "estimated", "desorption": {"log10_rate_constant_per_second": {"r²SCAN+rVV10": [12.5, "at once", "at once"], "rev-vdW-DF2": ["at once", "at once", "at once"], "optB88-vdW": [10.3, 11.8, 12.8]}}}, "notes_on_the_results": {"doubts": ["The whole precursor binds more strongly once it has entered between the inhibitors, which is listed as a reaction."]}}, "SiO₂": "It wasn't calculated, since this layer isn't shown to stay at any of these temperatures, by any of the methods."}, "precursor_on_a_layer_with_one_molecule_missing": {"Mo(110)": {"note": "These take the layer as given, though r²SCAN+rVV10 doesn't show it to stay at 150 or 250 or 350 °C.", "cell": "1.54 nm², with 152 atoms in the slab and its layer, 2×2 k-points and a cutoff of 540 eV", "not_searched": ["The products of scission of its Mo–CO bond didn't keep their bonds as DFT relaxed them."], "whole_molecule": {"held_by": "no bond or hydrogen bond, going by distances", "shortest_distances_Å": {"its O to an inhibitor's H": 2.54}, "height_of_its_Mo_above_the_undisturbed_layer's_highest_heavy_atom_Å": 3.3, "bader_charge_of_the_bound_molecule_e": -0.33, "binding_energy_eV": {"r²SCAN+rVV10": -0.61, "rev-vdW-DF2": -0.5, "optB88-vdW": -0.71, "spread": "0.21 eV (34%)"}, "vibrations": "estimated", "desorption": {"log10_rate_constant_per_second": {"r²SCAN+rVV10": [12.0, "at once", "at once"], "rev-vdW-DF2": ["at once", "at once", "at once"], "optB88-vdW": [10.8, 12.2, 13.1]}}}, "notes_on_the_results": {"doubts": ["The whole precursor binds more strongly once it has entered between the inhibitors, which is listed as a reaction.", "The search met a form of the layer that lies 0.16 eV below the one that it was given, and its energies count from that."]}}, "SiO₂": "It wasn't calculated, since this layer isn't shown to stay at any of these temperatures, by any of the methods."}, "comparison": {"about": "These are calculated steps on ideal slabs, and no forecast of whether or where a film grows, even where the methods agree. A rule that we built on such steps called 22 of 50 published cases of selective deposition rightly (44%), where always saying “no selectivity” gets 25. What follows comes from the same states as the rates above. The precursor's uptake is how often an empty site gains it for at least a second. Where the bound molecule stays that long, every collision is assumed to count, less any that a calculated saddle before that state turns back. Otherwise it's the collisions times the chance of its likeliest reaction that leaves its central atom there. It has a range where a product can fall back or carry that atom off, or where the whole molecule, if it ignored its neighbours, would fill most sites but leaves within a second, as the further step that uses that state up takes a second or no time. Where r²SCAN+rVV10 has a by-product leave within that second, its calculated exit is the further step, and gives no range. By our own criterion the inhibitor stays where a lone molecule takes the layer's form within 100 s at 100 Pa, and then can't return to the gas within a second. A form that loses an H to a metal, or an acidic one to a bare metallic nitride's N or a metal's adsorbed O (whose hop to the metal is assumed), stays instead unless it's over 0.2 eV uphill in free energy, with that H adsorbed or gone as H₂ at 0.1 Pa, and always where we lack the H's energy. The layer is then taken to be complete, unless heat removes one of its molecules, or takes one over the top of a scission on a metal (other than a β hydrogen's), within a second, which may only thin it, and the precursor then has no rate. Nor has it where a form that wouldn't last crosses such a top, or loses one of two fragments other than H, sooner than it returns to the gas. Otherwise, where no form stays the surface is taken to be clean, though a few molecules may still break there, and where only another form does, whose layer wasn't calculated, the precursor has no rate. A layer is full by our own cut-off on what a further molecule gains, and a missing molecule's site is as it was before the inhibitor came. Further bonds, cross-links and reactions of a molecule's leftover ligands are left out, and only a few sorts of loss were searched. A form that has given off a by-product is assumed not to return, though on a hydroxylated oxide it might, by taking a neighbouring OH's proton.", "the_inhibitor's_fate": {"Mo(110)": {"r²SCAN+rVV10": ["thins or decomposes", "thins or decomposes", "thins or decomposes"], "rev-vdW-DF2": ["thins or decomposes", "thins or decomposes", "thins or decomposes"], "optB88-vdW": ["thins or decomposes", "thins or decomposes", "thins or decomposes"]}, "SiO₂": {"r²SCAN+rVV10": ["reacts too slowly to stay", "reacts too slowly to stay", "reacts too slowly to stay"], "rev-vdW-DF2": ["reacts too slowly to stay", "reacts too slowly to stay", "reacts too slowly to stay"], "optB88-vdW": ["reacts too slowly to stay", "reacts too slowly to stay", "reacts too slowly to stay"], "HSE06-D3(BJ)": ["reacts too slowly to stay", "reacts too slowly to stay", "reacts too slowly to stay"], "ωB97M-V": ["reacts too slowly to stay", "reacts too slowly to stay", "reacts too slowly to stay"]}}, "log10_of_the_precursor's_uptake_on_Mo(110)_over_that_on_SiO₂": {"without the inhibitor": {"r²SCAN+rVV10": [6.4, "5.8 to 8.5", "5.7 to 10.0"], "rev-vdW-DF2": ["5.8 to 7.6", "5.8 to 9.6", "5.7 to 11.0"], "optB88-vdW": ["0.0 to 3.7", "2.8 to 6.5", "3.2 to 8.3"], "spread": [6.4, 3.1, 2.7]}}, "at_250_C": {"the inhibitor": "By r²SCAN+rVV10, on Mo(110) the inhibitor thins or decomposes, and on SiO₂ it reacts too slowly to stay. On Mo(110) heat breaks up a better-held molecule of the layer in very roughly 10^-5 s (C₂H₅O* → C₂H₅* + O*, -0.8 eV), though its fragments may rejoin. What that leaves can differ from the calculated gap. On SiO₂ the inhibitor would react in about 10^2.5 s, so a longer dose or a slightly lower barrier would leave some of it.", "without the inhibitor": "By r²SCAN+rVV10, on Mo(110) the precursor binds by 5.9 eV and stays, and is assumed to be taken up at every collision, which is an upper limit, as any barrier on its way in is left out. On Mo(110) its bound state already has a bond far longer than in the gas, and so is partly reacted. On SiO₂ the precursor is taken up by reacting (O–H* + Mo(cht)(CO)₃ → O–Mo(CO)₃(cht·H)*), at about 10^-4 s⁻¹, or at about 10^-2 s⁻¹ if that product, which can fall back, is used up at once. On SiO₂ that reaction may have an easier way than the one that is given, so the rate may be too low. Its calculated uptake is at least tenfold faster on Mo(110) by all 3 methods."}}, "run_times": {"about": "Measured hours of all the calculations that this pair draws on, most of which other records share. A card is a GPU.", "programs": ["dft", "dft", "PET-MAD-S 1.6.0", "simple-dftd3 1.7"], "r²SCAN+rVV10": {"core_hours": 1976.8}, "rev-vdW-DF2": {"core_hours": 188.74}, "optB88-vdW": {"core_hours": 223.66}, "HSE06-D3(BJ)": {"core_hours": 0.38, "card_hours": 0.14}, "ωB97M-V": {"core_hours": 0.94, "card_hours": 0.29}, "searches, and other runs": {"core_hours": 743.2, "card_hours": 0.28}}}